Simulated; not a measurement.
{"property": "hyperfine couplings of a paramagnetic defect, as ESR and ENDOR would see them", "host": "silicon", "formula": "Si", "defect": "an interstitial Co", "symbol": "Co_i", "charge": 0, "spin_S": "1/2", "method": "Every coupling is calculated by DFT, and not measured, in the plane-wave PAW program VASP 6.6.1 (a patched build), with the tensors as in Szász, Hornos, Marsman and Gali (Phys. Rev. B 88, 075202). Each is under its method's name: the screened hybrid HSE06; DD-PBE0, an unscreened hybrid with a share of 1/ε∞ = 0.089 of exact exchange (with ε∞ from HSE06 in our DFT code); the meta-GGA r²SCAN; or the GGA PBEsol. With less exact exchange a trapped carrier tends to spread further. The cell has 216 sites, on r²SCAN's lattice from our DFT code, with the Γ point alone, a cutoff of 400 eV and the PAW files Co_pv and Si_GW. The starting structure and the spin came from an earlier search over sites, shapes and spins, in r²SCAN and HSE06 in our DFT code. HSE06 relaxed it at that spin, aiming at forces under 0.05 eV/Å. Each method was then made self-consistent at that one structure and spin, from HSE06's orbitals. To show the one k-point's error, which is probably smaller in the hybrids, PBEsol was also run on a 2×2×2 Monkhorst–Pack mesh. The contact term includes VASP's perturbative term for the core's polarisation at Co, which VASP finds with a GGA's potential in every method. It leaves out the frozen core's polarisation at Si. The calculation is scalar-relativistic, with no spin–orbit coupling, and so has no g shift and no orbital term. It has no vibrations either. Nuclear spins, moments and abundances are from EasySpin's table, after Stone (IAEA INDC(NDS)-0658 and 0650).", "lab_check": "For transition-metal guests' own nuclei, the method missed its check against 28 measured couplings: HSE06's median error in a coupling's size was 39%, with 8 within 30%. DD-PBE0's was 39%, r²SCAN's 51% and PBEsol's 48%. Even the 16 d³ and d⁵ ions of V to Fe, which have little orbital moment, were all too small in size in HSE06, by 30 to 57%. The 5 d⁷ and d⁸ ions of Co, Ni and Cu, whose orbital term is left out, were all too large, by 15 to 216%. For nuclei other than transition-metal guests' own, the method passed its check against 73 measured couplings of 45 centres: HSE06's median error in a coupling's size was 7%, with 65 within 30%. DD-PBE0's was 7%, r²SCAN's 10% and PBEsol's 19%. HSE06's median error in 16 measured quadrupole couplings' sizes was 8%, and 58 of 71 centres had the point group of their source's model. Signs weren't checked, and many of the measured values were read from abstracts or from others' tables. Another 8 measured centres have no finished calculation.", "known_error": "In tests in HSE06 on a few centres, the largest coupling of the atom with the most spin changed by up to 7% in a cell twice as large (5 centres, in SiC, AlN, Si₃N₄ and HfO₂), by up to 3% with a higher cutoff and finer grids (9 centres), and by under 1% when relaxed further (10). In the first two of those tests, weaker couplings changed by up to 11% and 6%. All of those were at the Γ point. For five more centres in smaller cells of InGaZnO₄, In₂O₃ and ZnO, three of them at a mean-value point, the higher cutoff and finer grids changed none by over 4%. In narrower gaps the spin reaches further, and the errors are larger: for Se⁺ in Si, in PBEsol, 512 sites on a mesh changed the nearest Si's coupling by about 20%, and a weaker one by over a factor of two. Each PAW file was tested on a few small radicals or free ions, against all-electron X2C in PySCF in the same functional, with the coupling's operator by our own code. Each isotope below has VASP's error in a for the worst test with s-like spin, and for the worst with pure p or d spin, whose a comes from polarisation alone, where there was such a test. Those errors are percentages of the all-electron HSE06 value, and a positive one lies on the side away from zero. With p or d spin, much of r²SCAN's and PBEsol's difference from HSE06 in a is this error in the core's treatment, so b and the atoms' spins compare the functionals more fairly. The field gradients weren't tested in that way. Quadrupole couplings of B, Zn, Ga, Ge and In may be somewhat off. Searching 61 defects again, with three times the random moves, found a lower state at 7 of their 183 stable charges (4%).", "definitions": "Couplings are for H = S·A·I, with the state's whole spin S, and include the sign of the isotope's magnetic moment. The isotropic part a is the contact term. The axial part b is half of the dipolar principal value of largest size, so an axial tensor has a + 2b along its axis and a − b across it. At g = 2, 28.0 MHz splits a line by 1 mT. Vzz is the electric field gradient's principal value of largest size, and η is |Vxx − Vyy|/|Vzz|. In the methods other than HSE06, b and Vzz are from the principal values whose axes lie nearest to HSE06's. An atom's spin is the net spin, in electrons, of all the space that is nearer to it than to any other atom, so a vacancy's is shared among its neighbours. The parts by angular momentum are those within its PAW sphere, which misses much of a diffuse orbital and can take in some of a neighbour's. Places are in Å from the defect's middle. They and the axes are in the Cartesian frame of the primitive cell below. A small v is a vacancy.", "notes": ["Another state, with S = 3/2, was relaxed too, and in HSE06 lies 0.16 eV below this one, so this isn't HSE06's ground state.", "In PBEsol most of the spin has spread or moved to other atoms than HSE06's, as when the level falls in a band, so the values there aren't of the same state.", "In PBEsol and PBEsol on the mesh a level is partly filled, or a filled one lies above an empty one, so there the state isn't a gapped ground state at this spin.", "Spin lies in the d shell of Co. Except in high-spin d⁵ and octahedral d³, the missing orbital term can change its couplings by up to a factor of three, or even their sign."], "structure_in_HSE06": {"in_words": "One Co lies between the sites, with 6 Si at 2.33 Å.", "atoms_as_element_x_y_z_spin": ["Co 0.00 0.00 0.00 1.20", "Si 2.10 0.70 0.70 -0.02", "Si -0.70 0.70 -2.10 -0.02", "Si 0.70 -0.71 2.10 -0.02", "Si -2.10 -0.71 -0.70 -0.02", "Si -0.70 -2.11 0.70 -0.02", "Si 0.71 2.11 -0.71 -0.02"]}, "spin_on_all_atoms_by_element": {"HSE06": {"Co": 1.2, "Si": -0.2}, "DD-PBE0": {"Co": 1.1, "Si": -0.1}, "r²SCAN": {"Co": 1.16, "Si": -0.16}, "PBEsol": {"Co": 0.41, "Si": 0.59}, "PBEsol on the mesh": {"Co": 0.66, "Si": 0.34}}, "isotopes": {"⁵⁹Co": {"I": "7/2", "γ/2π_MHz/T": 10.077, "Q_barn": 0.42, "natural_abundance_percent": 100.0, "tests_on_radicals": {"with pure d spin": {"all_electron_a_in_HSE06_MHz": -307, "VASP's_error_percent": {"HSE06": 6, "r²SCAN": 34, "PBEsol": 7}}}}, "²⁹Si": {"I": "1/2", "γ/2π_MHz/T": -8.465, "natural_abundance_percent": 4.6832, "tests_on_radicals": {"with s-like spin": {"all_electron_a_in_HSE06_MHz": -416, "VASP's_error_percent": {"HSE06": 1, "r²SCAN": -5, "PBEsol": 2}}, "with pure p spin": {"all_electron_a_in_HSE06_MHz": -145, "VASP's_error_percent": {"HSE06": 3, "r²SCAN": -15, "PBEsol": 8}}, "VASP's_error_in_b_in_HSE06_percent": -1}}}, "about_the_shells": "No symmetry was imposed on the runs. The approximate point group has those of the crystal's operations that keep the nearby atoms within 0.07 Å (0.2 Å in a flexible network, if its bonds match), and the main spins and their couplings within 15%, in HSE06 or on a mesh if one was run. Spins and tensors are averaged over it, since the supercell and its k-point often have less symmetry than the defect. Where they split like nuclei by more than that, the group found is too low. A shell is the nuclei of one element that lie about as far from the defect's middle and whose principal values match within about 5% of the largest, by symmetry or by chance. Its values are their mean, and its place, neighbours and axis are those of one of them. Only the defect's own atoms, those with the most spin and the most strongly coupled are given, and none that lies nearly as close to the defect's image in the next cell. The values are for one frozen structure, whose spin can be gathered on fewer atoms than ESR finds. A real centre that hops or tunnels between like distortions shows their average, and one on another of the host's sites may differ.", "approximate_point_group": "D3d", "shells": [{"nucleus": "⁵⁹Co", "count": 1, "role": "the defect's own and the one with the most spin in HSE06", "place_Å": "0.00 0.00 0.00", "neighbours": "6 Si at 2.33 Å", "spin_on_each_atom": {"HSE06": 1.196, "DD-PBE0": 1.101, "r²SCAN": 1.157, "PBEsol": 0.406, "PBEsol on the mesh": 0.662}, "spin_in_its_sphere_in_HSE06": {"s": 0.022, "p": 0.004, "d": 1.122}, "isotropic_a_MHz": {"HSE06": 105, "DD-PBE0": 203, "r²SCAN": 206, "PBEsol": -70.7, "PBEsol on the mesh": 55.9}, "core's_part_of_a_in_HSE06_MHz": -281, "axial_b_MHz": {"HSE06": 131, "DD-PBE0": 137, "r²SCAN": 124, "PBEsol": -17.4}, "principal_values_in_HSE06_MHz": [368, -26.0, -26.0], "axis_of_b_in_HSE06": "0.58 -0.58 -0.58", "quadrupole_coupling_eQVzz/h_MHz": {"HSE06": 205, "DD-PBE0": 200, "r²SCAN": 205, "PBEsol": 1.54, "PBEsol on the mesh": 59.3}, "η_in_HSE06": 0.0}, {"nucleus": "²⁹Si", "count": 6, "place_Å": "0.70 -0.71 2.10", "from_the_nearest_atom_with_the_most_spin_Å": 2.33, "neighbours": "1 Co at 2.33 Å and 4 Si at 2.33 to 2.43 Å", "spin_on_each_atom": {"HSE06": -0.023, "DD-PBE0": -0.014, "r²SCAN": -0.018, "PBEsol": 0.028, "PBEsol on the mesh": 0.017}, "spin_in_its_sphere_in_HSE06": {"s": -0.002, "p": -0.005, "d": -0.002}, "isotropic_a_MHz": {"HSE06": 13.3, "DD-PBE0": 9.96, "r²SCAN": 11.3, "PBEsol": 2.39, "PBEsol on the mesh": 4.51}, "axial_b_MHz": {"HSE06": -0.52, "DD-PBE0": -0.41, "r²SCAN": -0.54, "PBEsol": 1.68, "PBEsol on the mesh": 1.11}, "principal_values_in_HSE06_MHz": [13.9, 13.8, 12.3], "axis_of_b_in_HSE06": "0.68 -0.68 -0.27"}, {"nucleus": "²⁹Si", "count": 2, "place_Å": "2.03 -2.03 -2.03", "from_the_nearest_atom_with_the_most_spin_Å": 3.52, "neighbours": "4 Si at 2.36 to 2.37 Å", "spin_on_each_atom": {"HSE06": 0.002, "DD-PBE0": 0.002, "r²SCAN": 0.002, "PBEsol": -0.001, "PBEsol on the mesh": -0.001}, "spin_in_its_sphere_in_HSE06": {"s": 0.001}, "isotropic_a_MHz": {"HSE06": -8.79, "DD-PBE0": -9.62, "r²SCAN": -10.9, "PBEsol": -0.32, "PBEsol on the mesh": -3.77}, "axial_b_MHz": {"HSE06": -0.41, "DD-PBE0": -0.48, "r²SCAN": -0.42, "PBEsol": -0.08, "PBEsol on the mesh": -0.29}, "principal_values_in_HSE06_MHz": [-9.61, -8.39, -8.39], "axis_of_b_in_HSE06": "0.58 -0.58 -0.58"}, {"nucleus": "²⁹Si", "count": 12, "place_Å": "0.68 -3.41 4.76", "from_the_nearest_atom_with_the_most_spin_Å": 5.9, "neighbours": "4 Si at 2.36 Å", "spin_on_each_atom": {"HSE06": -0.002, "DD-PBE0": -0.002, "r²SCAN": -0.003, "PBEsol": 0.006, "PBEsol on the mesh": 0.002}, "spin_in_its_sphere_in_HSE06": {"s": -0.001}, "isotropic_a_MHz": {"HSE06": 4.92, "DD-PBE0": 4.11, "r²SCAN": 5.97, "PBEsol": -0.89, "PBEsol on the mesh": 0.64}, "axial_b_MHz": {"HSE06": 0.17, "DD-PBE0": 0.14, "r²SCAN": 0.19, "PBEsol": -0.66, "PBEsol on the mesh": -0.46}, "principal_values_in_HSE06_MHz": [5.27, 4.86, 4.63], "axis_of_b_in_HSE06": "0.89 0.17 -0.43"}, {"nucleus": "²⁹Si", "count": 6, "place_Å": "2.07 -2.07 3.40", "from_the_nearest_atom_with_the_most_spin_Å": 4.49, "neighbours": "4 Si at 2.33 to 2.36 Å", "spin_on_each_atom": {"HSE06": -0.002, "DD-PBE0": -0.002, "r²SCAN": -0.001, "PBEsol": 0.007, "PBEsol on the mesh": 0.004}, "spin_in_its_sphere_in_HSE06": {"p": 0.001, "d": -0.001}, "isotropic_a_MHz": {"HSE06": -2.22, "DD-PBE0": -1.18, "r²SCAN": -2.7, "PBEsol": 0.7, "PBEsol on the mesh": -0.47}, "axial_b_MHz": {"HSE06": -0.44, "DD-PBE0": -0.35, "r²SCAN": -0.53, "PBEsol": -0.65, "PBEsol on the mesh": -0.53}, "principal_values_in_HSE06_MHz": [-3.11, -1.87, -1.69], "axis_of_b_in_HSE06": "0.62 -0.62 0.48"}, {"nucleus": "²⁹Si", "count": 6, "place_Å": "3.42 -0.68 -0.68", "from_the_nearest_atom_with_the_most_spin_Å": 3.55, "neighbours": "4 Si at 2.35 to 2.36 Å", "spin_on_each_atom": {"HSE06": -0.001, "DD-PBE0": 0.002, "r²SCAN": 0.001, "PBEsol": 0.003, "PBEsol on the mesh": 0.003}, "isotropic_a_MHz": {"HSE06": -1.72, "DD-PBE0": -2.3, "r²SCAN": -2.39, "PBEsol": 5.05, "PBEsol on the mesh": 2.68}, "axial_b_MHz": {"HSE06": -0.61, "DD-PBE0": -0.89, "r²SCAN": -0.9, "PBEsol": -0.23, "PBEsol on the mesh": -0.74}, "principal_values_in_HSE06_MHz": [-2.95, -1.15, -1.07], "axis_of_b_in_HSE06": "0.99 -0.10 -0.10"}, {"nucleus": "²⁹Si", "count": 2, "place_Å": "-3.39 3.39 3.39", "from_the_nearest_atom_with_the_most_spin_Å": 5.88, "neighbours": "4 Si at 2.36 Å", "spin_on_each_atom": {"HSE06": 0.002, "DD-PBE0": 0.001, "r²SCAN": 0.002, "PBEsol": -0.001, "PBEsol on the mesh": -0.001}, "spin_in_its_sphere_in_HSE06": {"p": 0.001}, "isotropic_a_MHz": {"HSE06": -1.26, "DD-PBE0": -1.0, "r²SCAN": -1.33, "PBEsol": 7.0, "PBEsol on the mesh": 2.68}, "axial_b_MHz": {"HSE06": -0.37, "DD-PBE0": -0.23, "r²SCAN": -0.26, "PBEsol": 0.21, "PBEsol on the mesh": 0.17}, "principal_values_in_HSE06_MHz": [-1.99, -0.9, -0.9], "axis_of_b_in_HSE06": "0.58 -0.58 -0.58"}, {"nucleus": "²⁹Si", "count": 12, "place_Å": "0.68 -6.13 -3.41", "from_the_nearest_atom_with_the_most_spin_Å": 7.05, "neighbours": "4 Si at 2.35 to 2.36 Å", "spin_on_each_atom": {"HSE06": 0.0, "DD-PBE0": 0.001, "r²SCAN": 0.0, "PBEsol": 0.001, "PBEsol on the mesh": 0.001}, "isotropic_a_MHz": {"HSE06": 1.06, "DD-PBE0": 0.78, "r²SCAN": 1.19, "PBEsol": 0.41, "PBEsol on the mesh": 0.34}, "axial_b_MHz": {"HSE06": -0.07, "DD-PBE0": -0.14, "r²SCAN": -0.15, "PBEsol": -0.12, "PBEsol on the mesh": -0.21}, "principal_values_in_HSE06_MHz": [1.15, 1.11, 0.92], "axis_of_b_in_HSE06": "-0.09 0.90 0.43"}], "agreement_between_methods": {"about": "Each is against HSE06. The overlap is 1 − Σ|s − s′|/Σ(|s| + |s′|) over all atoms, and is 1 where their spins are the same. The counts and the mean are over the shells above that have a principal value of 5 MHz or more in HSE06, and the mean is of the changes' sizes, in the principal value whose axis lies nearest to that of HSE06's largest.", "DD-PBE0": {"overlap_of_the_atoms'_spins": 0.93, "shells_with_the_same_sign_of_a": "4 of 4", "same_strongest_shell": true, "mean_change_in_the_largest_principal_value_percent": 20}, "r²SCAN": {"overlap_of_the_atoms'_spins": 0.96, "shells_with_the_same_sign_of_a": "4 of 4", "same_strongest_shell": true, "mean_change_in_the_largest_principal_value_percent": 20}, "PBEsol": {"overlap_of_the_atoms'_spins": 0.34, "shells_with_the_same_sign_of_a": "2 of 4", "same_strongest_shell": true, "mean_change_in_the_largest_principal_value_percent": 126}}, "host_crystal": {"space_group": "Fd-3m", "primitive_cell_Å": ["0.0000 2.7221 -2.7221", "-2.7221 -2.7221 0.0000", "0.0000 2.7221 2.7221"], "supercell_matrix": [[-3, -6, -3], [-3, 0, 3], [-3, 0, -3]], "nearest_image_Å": 16.3}, "run_times": ["a rough start in PBEsol or PBEsol+U, an HSE06 relaxation, and the couplings in HSE06 and then in the three other methods, and in PBEsol on a mesh, in VASP (217 atoms): 48,159 s on 32 vCPUs (AMD EPYC).", "a rough start in PBEsol or PBEsol+U and an HSE06 relaxation of the other state, in VASP (217 atoms): 3,099 s on 32 vCPUs (AMD EPYC)."]}